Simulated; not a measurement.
{"material": "amorphous Hf₂Nb₂O₉ on 4H-SiC", "family": "amorphous insulators on GaN and silicon carbide", "design": {"channel": "4H-SiC", "host": "Hf", "guest": "Nb", "share": 0.5, "nitrogen": 0}, "what": "one periodic stack of amorphous Hf₂Nb₂O₉ and 4H-SiC(0001), with two interfaces", "formula": "Hf14Nb14C120H24O75Si120", "method": "Quenched from the melt with the learned potential PET-MAD, and partly relaxed in r²SCAN with the channel's inner planes held. The barriers use this stack's line-up, HSE06 edges for the channel, and dielectric-dependent PBE0 edges for the vibrating glass. The channel is two mirrored halves, whose backs are capped with hydrogen and face each other across a gap.", "check_against_measurements": {"summary": "Barriers for holes were compared with 18 photoemission values from three groups, mostly of simple oxides on GaN. A change of insulator within one group's values was 0.63 eV off, against 1.03 eV for predicting no change, but among the metal oxides alone it was hardly better than predicting no change. Barriers for electrons failed the same check (1.6 eV off, no better than no change), and oxynitrides, the interface's own dipole and the other properties are unchecked.", "properties": {"barrier for holes": {"bar": "missed, with an error in a change of 0.63 eV, where 0.5 was allowed and predicting no change gives 1.03", "least_change_taken_as_resolved": "0.65 eV"}}, "failed": {"barrier for electrons": "an error in a change of 1.63 eV, against a bar of 0.50 and 1.60 for predicting no change"}}, "known_limit": "Against 12 measured cases on GaN and SiC, ten of this method's conduction edges were within about 0.8 eV, as often high as low. MgO's was about 3 eV too low, and that of an oxide of Al and Ti 1.5 eV too high. So a change in the barrier for electrons between insulators was no better than predicting none.", "caveats": ["By our own rule, a cell is partly crystallised if its cations' strongest Bragg peak is over half a perfect crystal's. Glassy ones have 0.15 to 0.4 of it, and some lie between.", "The hybrid's gaps of these glasses can miss those of real films by about 2 eV either way. Silica's is 9.9 eV against a measured 8.9 (Afanas'ev and Stesmans, 2000), and MgO's barriers on GaN are 2.3 eV for holes and 0.1 for electrons, against a measured 1.2 and 2.8 (Supardan and colleagues, 2019)."], "against_photoemission": "This very pair wasn't compared. In the check's Al₂Hf₂O₇ on 4H-SiC, the insulator's conduction edge over the channel's valence edge is 0.24 eV below one group's measured value, and the barrier for holes is 1.01 eV above one group's measured value. In the check's HfO₂ on 4H-SiC, the insulator's conduction edge over the channel's valence edge is 0.23 eV above one group's measured value, and the barrier for holes is 0.57 eV above one group's measured value. This design may miss by another amount.", "quench_ps": 13.8, "partly_crystallised": false, "strongest_bragg_peak_of_the_cations": 0.301, "barriers_ev": {"electrons": 0.009, "holes": 2.339}, "r2scan_gap_at_one_k_point_ev": 1.432, "largest_force_left_ev_angstrom": 0.495, "structure_from_learned_potential": {"lattice_angstrom": [[9.228, 5.328, 0.0], [-9.228, 5.328, 0.0], [0.0, 0.0, 46.096]], "sites_fractional": [["Si", 0.9999, 0.5045, 0.596], ["Si", 0.1658, 0.8375, 0.5933], ["Si", 0.9996, 0.0032, 0.5934], ["Si", 0.165, 0.3358, 0.5943], ["Si", 0.3303, 0.6666, 0.5952], ["Si", 0.335, 0.1682, 0.5948], ["Si", 0.5034, 0.5062, 0.5971], ["Si", 0.6665, 0.839, 0.5937], ["Si", 0.4977, 0.9975, 0.5943], ["Si", 0.6658, 0.332, 0.5964], ["Si", 0.8349, 0.671, 0.5943], ["Si", 0.831, 0.1708, 0.5938], ["C", 0.1649, 0.6686, 0.5812], ["C", 0.3338, 0.002, 0.5807], ["C", 0.1687, 0.1698, 0.5811], ["C", 0.3345, 0.5014, 0.5819], ["C", 0.4969, 0.8319, 0.5805], ["C", 0.5019, 0.3375, 0.5825], ["C", 0.6677, 0.6707, 0.5817], ["C", 0.8334, 0.0046, 0.5802], ["C", 0.6636, 0.1668, 0.581], ["C", 0.8319, 0.5005, 0.5821], ["C", 0.9994, 0.8365, 0.58], ["C", 0.9991, 0.338, 0.5809], ["Si", 0.1661, 0.6665, 0.5401], ["Si", 0.3335, 0.0004, 0.5398], ["Si", 0.1673, 0.1674, 0.54], ["Si", 0.3339, 0.5002, 0.5405], ["Si", 0.4991, 0.8328, 0.5399], ["Si", 0.5005, 0.3344, 0.5408], ["Si", 0.6665, 0.6671, 0.5403], ["Si", 0.8332, 0.0008, 0.5397], ["Si", 0.666, 0.1668, 0.54], ["Si", 0.833, 0.4996, 0.5405], ["Si", 0.9997, 0.8337, 0.5395], ["Si", 0.9998, 0.3345, 0.54], ["C", 0.1667, 0.5, 0.5263], ["C", 0.3333, 0.8333, 0.5263], ["C", 0.1667, 1.0, 0.5263], ["C", 0.3333, 0.3333, 0.5263], ["C", 0.5, 0.6667, 0.5263], ["C", 0.5, 0.1667, 0.5263], ["C", 0.6667, 0.5, 0.5263], ["C", 0.8333, 0.8333, 0.5263], ["C", 0.6667, 1.0, 0.5263], ["C", 0.8333, 0.3333, 0.5263], ["C", 0.0, 0.6667, 0.5263], ["C", 0.0, 0.1667, 0.5263], ["Si", 0.1667, 0.5, 0.4853], ["Si", 0.3333, 0.8333, 0.4853], ["Si", 0.1667, 1.0, 0.4853], ["Si", 0.3333, 0.3333, 0.4853], ["Si", 0.5, 0.6667, 0.4853], ["Si", 0.5, 0.1667, 0.4853], ["Si", 0.6667, 0.5, 0.4853], ["Si", 0.8333, 0.8333, 0.4853], ["Si", 0.6667, 1.0, 0.4853], ["Si", 0.8333, 0.3333, 0.4853], ["Si", 0.0, 0.6667, 0.4853], ["Si", 0.0, 0.1667, 0.4853], ["C", 0.1667, 0.6667, 0.4716], ["C", 0.3333, 0.0, 0.4716], ["C", 0.1667, 0.1667, 0.4716], ["C", 0.3333, 0.5, 0.4716], ["C", 0.5, 0.8333, 0.4716], ["C", 0.5, 0.3333, 0.4716], ["C", 0.6667, 0.6667, 0.4716], ["C", 0.8333, 0.0, 0.4716], ["C", 0.6667, 0.1667, 0.4716], ["C", 0.8333, 0.5, 0.4716], ["C", 0.0, 0.8333, 0.4716], ["C", 0.0, 0.3333, 0.4716], ["Si", 0.1667, 0.6667, 0.4306], ["Si", 0.3333, 0.0, 0.4306], ["Si", 0.1667, 0.1667, 0.4306], ["Si", 0.3333, 0.5, 0.4306], ["Si", 0.5, 0.8333, 0.4306], ["Si", 0.5, 0.3333, 0.4306], ["Si", 0.6667, 0.6667, 0.4306], ["Si", 0.8333, 0.0, 0.4306], ["Si", 0.6667, 0.1667, 0.4306], ["Si", 0.8333, 0.5, 0.4306], ["Si", 0.0, 0.8333, 0.4306], ["Si", 0.0, 0.3333, 0.4306], ["C", 1.0, 0.5, 0.4171], ["C", 0.1667, 0.8333, 0.4171], ["C", 0.0, 0.0, 0.4171], ["C", 0.1667, 0.3333, 0.4171], ["C", 0.3333, 0.6667, 0.4171], ["C", 0.3333, 0.1667, 0.4171], ["C", 0.5, 0.5, 0.4171], ["C", 0.6667, 0.8333, 0.4171], ["C", 0.5, 1.0, 0.4171], ["C", 0.6667, 0.3333, 0.4171], ["C", 0.8333, 0.6667, 0.4171], ["C", 0.8333, 0.1667, 0.4171], ["Si", 1.0, 0.5, 0.376], ["Si", 0.1667, 0.8333, 0.376], ["Si", 0.0, 0.0, 0.376], ["Si", 0.1667, 0.3333, 0.376], ["Si", 0.3333, 0.6667, 0.376], ["Si", 0.3333, 0.1667, 0.376], ["Si", 0.5, 0.5, 0.376], ["Si", 0.6667, 0.8333, 0.376], ["Si", 0.5, 1.0, 0.376], ["Si", 0.6667, 0.3333, 0.376], ["Si", 0.8333, 0.6667, 0.376], ["Si", 0.8333, 0.1667, 0.376], ["C", 0.1667, 0.6667, 0.3623], ["C", 0.3333, 0.0, 0.3623], ["C", 0.1667, 0.1667, 0.3623], ["C", 0.3333, 0.5, 0.3623], ["C", 0.5, 0.8333, 0.3623], ["C", 0.5, 0.3333, 0.3623], ["C", 0.6667, 0.6667, 0.3623], ["C", 0.8333, 0.0, 0.3623], ["C", 0.6667, 0.1667, 0.3623], ["C", 0.8333, 0.5, 0.3623], ["C", 0.0, 0.8333, 0.3623], ["C", 0.0, 0.3333, 0.3623], ["H", 0.1667, 0.6667, 0.3391], ["H", 0.3333, 0.0, 0.3391], ["H", 0.1667, 0.1667, 0.3391], ["H", 0.3333, 0.5, 0.3391], ["H", 0.5, 0.8333, 0.3391], ["H", 0.5, 0.3333, 0.3391], ["H", 0.6667, 0.6667, 0.3391], ["H", 0.8333, 0.0, 0.3391], ["H", 0.6667, 0.1667, 0.3391], ["H", 0.8333, 0.5, 0.3391], ["H", 0.0, 0.8333, 0.3391], ["H", 0.0, 0.3333, 0.3391], ["Si", 0.9943, 0.4975, 0.0015], ["Si", 0.164, 0.8326, 0.9989], ["Si", 0.0015, 0.0021, 0.9998], ["Si", 0.1666, 0.3371, 0.9997], ["Si", 0.3368, 0.6697, 0.9985], ["Si", 0.3312, 0.169, 0.0004], ["Si", 0.5029, 0.5077, 0.9993], ["Si", 0.6716, 0.8367, 0.0014], ["Si", 0.505, 0.0064, 0.9986], ["Si", 0.6618, 0.3335, 0.9991], ["Si", 0.8358, 0.6667, 0.9998], ["Si", 0.8367, 0.1709, 0.0], ["C", 0.1674, 0.6668, 0.0122], ["C", 0.3343, 0.0009, 0.0124], ["C", 0.1665, 0.1699, 0.0137], ["C", 0.3347, 0.5036, 0.0131], ["C", 0.5017, 0.837, 0.0129], ["C", 0.498, 0.337, 0.0131], ["C", 0.6701, 0.6694, 0.0139], ["C", 0.8359, 0.004, 0.0136], ["C", 0.6687, 0.1703, 0.0133], ["C", 0.829, 0.4985, 0.0141], ["C", 0.0006, 0.8346, 0.0139], ["C", 0.0004, 0.3347, 0.0144], ["Si", 0.1673, 0.6669, 0.054], ["Si", 0.3335, 0.9999, 0.054], ["Si", 0.1667, 0.1673, 0.0545], ["Si", 0.3336, 0.5007, 0.0542], ["Si", 0.4999, 0.834, 0.0542], ["Si", 0.4997, 0.3343, 0.0543], ["Si", 0.6674, 0.6669, 0.0546], ["Si", 0.8339, 0.0008, 0.0546], ["Si", 0.667, 0.1674, 0.0543], ["Si", 0.832, 0.4994, 0.0547], ["Si", 0.0001, 0.8335, 0.0544], ["Si", 0.9999, 0.3333, 0.0549], ["C", 0.1667, 0.5, 0.0682], ["C", 0.3333, 0.8333, 0.0682], ["C", 0.1667, 1.0, 0.0682], ["C", 0.3333, 0.3333, 0.0682], ["C", 0.5, 0.6667, 0.0682], ["C", 0.5, 0.1667, 0.0682], ["C", 0.6667, 0.5, 0.0682], ["C", 0.8333, 0.8333, 0.0682], ["C", 0.6667, 1.0, 0.0682], ["C", 0.8333, 0.3333, 0.0682], ["C", 0.0, 0.6667, 0.0682], ["C", 0.0, 0.1667, 0.0682], ["Si", 0.1667, 0.5, 0.1092], ["Si", 0.3333, 0.8333, 0.1092], ["Si", 0.1667, 1.0, 0.1092], ["Si", 0.3333, 0.3333, 0.1092], ["Si", 0.5, 0.6667, 0.1092], ["Si", 0.5, 0.1667, 0.1092], ["Si", 0.6667, 0.5, 0.1092], ["Si", 0.8333, 0.8333, 0.1092], ["Si", 0.6667, 1.0, 0.1092], ["Si", 0.8333, 0.3333, 0.1092], ["Si", 0.0, 0.6667, 0.1092], ["Si", 0.0, 0.1667, 0.1092], ["C", 0.1667, 0.6667, 0.1229], ["C", 0.3333, 0.0, 0.1229], ["C", 0.1667, 0.1667, 0.1229], ["C", 0.3333, 0.5, 0.1229], ["C", 0.5, 0.8333, 0.1229], ["C", 0.5, 0.3333, 0.1229], ["C", 0.6667, 0.6667, 0.1229], ["C", 0.8333, 0.0, 0.1229], ["C", 0.6667, 0.1667, 0.1229], ["C", 0.8333, 0.5, 0.1229], ["C", 0.0, 0.8333, 0.1229], ["C", 0.0, 0.3333, 0.1229], ["Si", 0.1667, 0.6667, 0.1639], ["Si", 0.3333, 0.0, 0.1639], ["Si", 0.1667, 0.1667, 0.1639], ["Si", 0.3333, 0.5, 0.1639], ["Si", 0.5, 0.8333, 0.1639], ["Si", 0.5, 0.3333, 0.1639], ["Si", 0.6667, 0.6667, 0.1639], ["Si", 0.8333, 0.0, 0.1639], ["Si", 0.6667, 0.1667, 0.1639], ["Si", 0.8333, 0.5, 0.1639], ["Si", 0.0, 0.8333, 0.1639], ["Si", 0.0, 0.3333, 0.1639], ["C", 1.0, 0.5, 0.1774], ["C", 0.1667, 0.8333, 0.1774], ["C", 0.0, 0.0, 0.1774], ["C", 0.1667, 0.3333, 0.1774], ["C", 0.3333, 0.6667, 0.1774], ["C", 0.3333, 0.1667, 0.1774], ["C", 0.5, 0.5, 0.1774], ["C", 0.6667, 0.8333, 0.1774], ["C", 0.5, 1.0, 0.1774], ["C", 0.6667, 0.3333, 0.1774], ["C", 0.8333, 0.6667, 0.1774], ["C", 0.8333, 0.1667, 0.1774], ["Si", 1.0, 0.5, 0.2185], ["Si", 0.1667, 0.8333, 0.2185], ["Si", 0.0, 0.0, 0.2185], ["Si", 0.1667, 0.3333, 0.2185], ["Si", 0.3333, 0.6667, 0.2185], ["Si", 0.3333, 0.1667, 0.2185], ["Si", 0.5, 0.5, 0.2185], ["Si", 0.6667, 0.8333, 0.2185], ["Si", 0.5, 1.0, 0.2185], ["Si", 0.6667, 0.3333, 0.2185], ["Si", 0.8333, 0.6667, 0.2185], ["Si", 0.8333, 0.1667, 0.2185], ["C", 0.1667, 0.6667, 0.2322], ["C", 0.3333, 0.0, 0.2322], ["C", 0.1667, 0.1667, 0.2322], ["C", 0.3333, 0.5, 0.2322], ["C", 0.5, 0.8333, 0.2322], ["C", 0.5, 0.3333, 0.2322], ["C", 0.6667, 0.6667, 0.2322], ["C", 0.8333, 0.0, 0.2322], ["C", 0.6667, 0.1667, 0.2322], ["C", 0.8333, 0.5, 0.2322], ["C", 0.0, 0.8333, 0.2322], ["C", 0.0, 0.3333, 0.2322], ["H", 0.1667, 0.6667, 0.2554], ["H", 0.3333, 0.0, 0.2554], ["H", 0.1667, 0.1667, 0.2554], ["H", 0.3333, 0.5, 0.2554], ["H", 0.5, 0.8333, 0.2554], ["H", 0.5, 0.3333, 0.2554], ["H", 0.6667, 0.6667, 0.2554], ["H", 0.8333, 0.0, 0.2554], ["H", 0.6667, 0.1667, 0.2554], ["H", 0.8333, 0.5, 0.2554], ["H", 0.0, 0.8333, 0.2554], ["H", 0.0, 0.3333, 0.2554], ["Hf", 0.1713, 0.7071, 0.7261], ["O", 0.9982, 0.015, 0.6287], ["O", 0.5786, 0.7965, 0.7558], ["Nb", 0.5125, 0.4739, 0.8764], ["O", 0.331, 0.3234, 0.8605], ["Hf", 0.8603, 0.1664, 0.7151], ["O", 0.3693, 0.8818, 0.7357], ["O", 0.1482, 0.8252, 0.9634], ["O", 0.61, 0.1816, 0.9092], ["O", 0.8006, 0.3792, 0.7855], ["O", 0.1105, 0.0994, 0.9044], ["O", 0.1818, 0.636, 0.766], ["O", 0.7117, 0.0619, 0.7487], ["O", 0.3231, 0.1618, 0.9646], ["Nb", 0.8446, 0.652, 0.7221], ["O", 0.9445, 0.418, 0.8612], ["O", 0.7591, 0.2697, 0.7027], ["O", 0.4698, 0.8668, 0.8016], ["O", 0.7851, 0.0335, 0.6788], ["O", 0.2747, 0.0594, 0.688], ["O", 0.1507, 0.7106, 0.6786], ["Nb", 0.5912, 0.9217, 0.6607], ["O", 0.67, 0.32, 0.6322], ["O", 0.3612, 0.6782, 0.9622], ["O", 0.8296, 0.0758, 0.8017], ["O", 0.8453, 0.1781, 0.964], ["Hf", 0.6859, 0.0738, 0.9331], ["Nb", 0.4349, 0.1492, 0.6653], ["Nb", 0.5092, 0.9478, 0.7629], ["O", 0.0013, 0.5136, 0.6327], ["Hf", 0.1076, 0.0278, 0.716], ["O", 0.5188, 0.5232, 0.6324], ["Nb", 0.9601, 0.6307, 0.9336], ["O", 0.865, 0.2451, 0.9092], ["O", 0.5501, 0.6126, 0.9064], ["Hf", 0.7872, 0.9259, 0.7691], ["O", 0.5492, 0.4272, 0.7883], ["Hf", 0.1381, 0.9786, 0.9365], ["O", 0.7135, 0.1946, 0.8479], ["Hf", 0.0078, 0.4516, 0.7686], ["O", 0.46, 0.3435, 0.9107], ["O", 0.4943, 0.9886, 0.6297], ["Hf", 0.1846, 0.5418, 0.6631], ["O", 0.1571, 0.3462, 0.9647], ["Hf", 0.5161, 0.537, 0.6755], ["O", 0.0502, 0.8182, 0.7299], ["Nb", 0.5063, 0.7101, 0.8148], ["Nb", 0.8855, 0.2246, 0.8291], ["O", 0.3321, 0.0439, 0.9183], ["O", 0.8456, 0.6561, 0.9647], ["O", 0.5194, 0.3394, 0.6788], ["O", 0.9253, 0.0119, 0.737], ["Hf", 0.0359, 0.3788, 0.9361], ["Nb", 0.4789, 0.2141, 0.9337], ["O", 0.1441, 0.3307, 0.6297], ["Nb", 0.5253, 0.7013, 0.9402], ["O", 0.9907, 0.1731, 0.8543], ["O", 0.974, 0.484, 0.9663], ["Hf", 0.2227, 0.3689, 0.7173], ["Nb", 0.1516, 0.246, 0.8801], ["O", 0.5267, 0.0442, 0.6802], ["O", 0.7857, 0.7285, 0.7555], ["O", 0.5114, 0.1282, 0.7697], ["O", 0.6326, 0.3191, 0.964], ["O", 0.028, 0.319, 0.7405], ["O", 0.2974, 0.4347, 0.6759], ["O", 0.1543, 0.8432, 0.6287], ["O", 0.7035, 0.6582, 0.6992], ["O", 0.0107, 0.0045, 0.9649], ["O", 0.6627, 0.8593, 0.6287], ["O", 0.0103, 0.7997, 0.9138], ["O", 0.1762, 0.3918, 0.9035], ["O", 0.5054, 0.743, 0.6774], ["O", 0.9933, 0.3489, 0.6749], ["O", 0.0934, 0.577, 0.9206], ["O", 0.8529, 0.683, 0.6297], ["O", 0.3445, 0.1619, 0.6303], ["O", 0.8119, 0.4854, 0.9112], ["Nb", 0.6277, 0.3349, 0.7694], ["O", 0.0638, 0.1739, 0.6941], ["O", 0.4375, 0.5036, 0.7242], ["Nb", 0.0087, 0.7475, 0.6575], ["O", 0.21, 0.5575, 0.7093], ["O", 0.8316, 0.1782, 0.6297], ["O", 0.0266, 0.3765, 0.8072], ["Hf", 0.8177, 0.3723, 0.665], ["Nb", 0.7802, 0.3428, 0.8806], ["O", 0.6535, 0.434, 0.865], ["O", 0.4099, 0.5662, 0.7889], ["O", 0.5901, 0.8764, 0.9175], ["Hf", 0.9868, 0.1616, 0.6526], ["O", 0.6755, 0.8378, 0.9655], ["O", 0.9864, 0.8714, 0.6806], ["O", 0.2391, 0.2069, 0.7364], ["O", 0.493, 0.6174, 0.8502], ["O", 0.5268, 0.0269, 0.9629], ["Hf", 0.5606, 0.5853, 0.7579], ["O", 0.6673, 0.4632, 0.738], ["O", 0.8694, 0.5657, 0.6811], ["O", 0.9474, 0.5494, 0.7355], ["O", 0.6937, 0.7766, 0.8052], ["O", 0.5141, 0.5409, 0.9643], ["O", 0.3149, 0.6563, 0.6303]]}, "structure_after_r2scan": {"lattice_angstrom": [[9.228, 5.328, 0.0], [-9.228, 5.328, 0.0], [0.0, 0.0, 46.096]], "sites_fractional": [["Si", 0.9986, 0.5019, 0.5956], ["Si", 0.1634, 0.8331, 0.593], ["Si", 0.9977, 0.9985, 0.5935], ["Si", 0.1617, 0.3325, 0.5944], ["Si", 0.3283, 0.6621, 0.5954], ["Si", 0.3328, 0.1669, 0.5935], ["Si", 0.5022, 0.5021, 0.5968], ["Si", 0.665, 0.8347, 0.5932], ["Si", 0.4937, 0.9951, 0.5944], ["Si", 0.6653, 0.3287, 0.5968], ["Si", 0.8319, 0.6662, 0.5937], ["Si", 0.8271, 0.1643, 0.5939], ["C", 0.1647, 0.666, 0.581], ["C", 0.3307, 0.9992, 0.5805], ["C", 0.1655, 0.1672, 0.5811], ["C", 0.3325, 0.4975, 0.5821], ["C", 0.4951, 0.8298, 0.5811], ["C", 0.5016, 0.3349, 0.5823], ["C", 0.6657, 0.6674, 0.5814], ["C", 0.832, 0.0004, 0.5802], ["C", 0.6612, 0.163, 0.5811], ["C", 0.8303, 0.4971, 0.5819], ["C", 0.9975, 0.8329, 0.58], ["C", 0.9957, 0.3337, 0.5813], ["Si", 0.1662, 0.6661, 0.54], ["Si", 0.3331, 0.9997, 0.5396], ["Si", 0.1666, 0.1671, 0.5399], ["Si", 0.3335, 0.4993, 0.5405], ["Si", 0.4987, 0.8324, 0.54], ["Si", 0.5009, 0.3342, 0.5406], ["Si", 0.6663, 0.6665, 0.5401], ["Si", 0.8331, 0.0001, 0.5396], ["Si", 0.6656, 0.1661, 0.5401], ["Si", 0.8326, 0.4988, 0.5404], ["Si", 0.9994, 0.8332, 0.5395], ["Si", 0.999, 0.3338, 0.5401], ["C", 0.1667, 0.5, 0.5263], ["C", 0.3333, 0.8333, 0.5263], ["C", 0.1667, 1.0, 0.5263], ["C", 0.3333, 0.3333, 0.5263], ["C", 0.5, 0.6667, 0.5263], ["C", 0.5, 0.1667, 0.5263], ["C", 0.6667, 0.5, 0.5263], ["C", 0.8333, 0.8333, 0.5263], ["C", 0.6667, 1.0, 0.5263], ["C", 0.8333, 0.3333, 0.5263], ["C", 0.0, 0.6667, 0.5263], ["C", 0.0, 0.1667, 0.5263], ["Si", 0.1667, 0.5, 0.4853], ["Si", 0.3333, 0.8333, 0.4853], ["Si", 0.1667, 1.0, 0.4853], ["Si", 0.3333, 0.3333, 0.4853], ["Si", 0.5, 0.6667, 0.4853], ["Si", 0.5, 0.1667, 0.4853], ["Si", 0.6667, 0.5, 0.4853], ["Si", 0.8333, 0.8333, 0.4853], ["Si", 0.6667, 1.0, 0.4853], ["Si", 0.8333, 0.3333, 0.4853], ["Si", 0.0, 0.6667, 0.4853], ["Si", 0.0, 0.1667, 0.4853], ["C", 0.1667, 0.6667, 0.4716], ["C", 0.3333, 0.0, 0.4716], ["C", 0.1667, 0.1667, 0.4716], ["C", 0.3333, 0.5, 0.4716], ["C", 0.5, 0.8333, 0.4716], ["C", 0.5, 0.3333, 0.4716], ["C", 0.6667, 0.6667, 0.4716], ["C", 0.8333, 0.0, 0.4716], ["C", 0.6667, 0.1667, 0.4716], ["C", 0.8333, 0.5, 0.4716], ["C", 0.0, 0.8333, 0.4716], ["C", 0.0, 0.3333, 0.4716], ["Si", 0.1667, 0.6667, 0.4306], ["Si", 0.3333, 0.0, 0.4306], ["Si", 0.1667, 0.1667, 0.4306], ["Si", 0.3333, 0.5, 0.4306], ["Si", 0.5, 0.8333, 0.4306], ["Si", 0.5, 0.3333, 0.4306], ["Si", 0.6667, 0.6667, 0.4306], ["Si", 0.8333, 0.0, 0.4306], ["Si", 0.6667, 0.1667, 0.4306], ["Si", 0.8333, 0.5, 0.4306], ["Si", 0.0, 0.8333, 0.4306], ["Si", 0.0, 0.3333, 0.4306], ["C", 1.0, 0.5, 0.4171], ["C", 0.1667, 0.8333, 0.4171], ["C", 0.0, 0.0, 0.4171], ["C", 0.1667, 0.3333, 0.4171], ["C", 0.3333, 0.6667, 0.4171], ["C", 0.3333, 0.1667, 0.4171], ["C", 0.5, 0.5, 0.4171], ["C", 0.6667, 0.8333, 0.4171], ["C", 0.5, 1.0, 0.4171], ["C", 0.6667, 0.3333, 0.4171], ["C", 0.8333, 0.6667, 0.4171], ["C", 0.8333, 0.1667, 0.4171], ["Si", 1.0, 0.5, 0.376], ["Si", 0.1667, 0.8333, 0.376], ["Si", 0.0, 0.0, 0.376], ["Si", 0.1667, 0.3333, 0.376], ["Si", 0.3333, 0.6667, 0.376], ["Si", 0.3333, 0.1667, 0.376], ["Si", 0.5, 0.5, 0.376], ["Si", 0.6667, 0.8333, 0.376], ["Si", 0.5, 1.0, 0.376], ["Si", 0.6667, 0.3333, 0.376], ["Si", 0.8333, 0.6667, 0.376], ["Si", 0.8333, 0.1667, 0.376], ["C", 0.1667, 0.6667, 0.3623], ["C", 0.3333, 0.0, 0.3623], ["C", 0.1667, 0.1667, 0.3623], ["C", 0.3333, 0.5, 0.3623], ["C", 0.5, 0.8333, 0.3623], ["C", 0.5, 0.3333, 0.3623], ["C", 0.6667, 0.6667, 0.3623], ["C", 0.8333, 0.0, 0.3623], ["C", 0.6667, 0.1667, 0.3623], ["C", 0.8333, 0.5, 0.3623], ["C", 0.0, 0.8333, 0.3623], ["C", 0.0, 0.3333, 0.3623], ["H", 0.1667, 0.6667, 0.3391], ["H", 0.3333, 0.0, 0.3391], ["H", 0.1667, 0.1667, 0.3391], ["H", 0.3333, 0.5, 0.3391], ["H", 0.5, 0.8333, 0.3391], ["H", 0.5, 0.3333, 0.3391], ["H", 0.6667, 0.6667, 0.3391], ["H", 0.8333, 0.0, 0.3391], ["H", 0.6667, 0.1667, 0.3391], ["H", 0.8333, 0.5, 0.3391], ["H", 0.0, 0.8333, 0.3391], ["H", 0.0, 0.3333, 0.3391], ["Si", 0.9948, 0.4946, 0.0019], ["Si", 0.164, 0.829, 0.9994], ["Si", 0.0018, 0.9989, 0.9997], ["Si", 0.1668, 0.3343, 0.0001], ["Si", 0.3367, 0.6669, 0.9989], ["Si", 0.3311, 0.1659, 0.0004], ["Si", 0.5033, 0.505, 0.9997], ["Si", 0.6708, 0.8347, 0.0011], ["Si", 0.5053, 0.0036, 0.9988], ["Si", 0.6623, 0.3306, 0.9996], ["Si", 0.8363, 0.6637, 0.9997], ["Si", 0.837, 0.1685, 0.0005], ["C", 0.1675, 0.6641, 0.0125], ["C", 0.3345, 0.9983, 0.0123], ["C", 0.1666, 0.1672, 0.0136], ["C", 0.3349, 0.5011, 0.0132], ["C", 0.5016, 0.8348, 0.0129], ["C", 0.498, 0.3345, 0.0131], ["C", 0.671, 0.6681, 0.0136], ["C", 0.8359, 0.0011, 0.0135], ["C", 0.6689, 0.1676, 0.0135], ["C", 0.8295, 0.4962, 0.0142], ["C", 0.0006, 0.832, 0.0138], ["C", 0.001, 0.3324, 0.0147], ["Si", 0.1672, 0.6663, 0.0542], ["Si", 0.3335, 0.9994, 0.054], ["Si", 0.1666, 0.1668, 0.0545], ["Si", 0.3335, 0.5002, 0.0543], ["Si", 0.4999, 0.8337, 0.0543], ["Si", 0.4995, 0.3338, 0.0543], ["Si", 0.6678, 0.6668, 0.0545], ["Si", 0.8339, 0.0001, 0.0546], ["Si", 0.6671, 0.1669, 0.0544], ["Si", 0.8319, 0.4989, 0.0548], ["Si", 0.9999, 0.833, 0.0544], ["Si", 0.9999, 0.3328, 0.055], ["C", 0.1667, 0.5, 0.0682], ["C", 0.3333, 0.8333, 0.0682], ["C", 0.1667, 1.0, 0.0682], ["C", 0.3333, 0.3333, 0.0682], ["C", 0.5, 0.6667, 0.0682], ["C", 0.5, 0.1667, 0.0682], ["C", 0.6667, 0.5, 0.0682], ["C", 0.8333, 0.8333, 0.0682], ["C", 0.6667, 1.0, 0.0682], ["C", 0.8333, 0.3333, 0.0682], ["C", 0.0, 0.6667, 0.0682], ["C", 0.0, 0.1667, 0.0682], ["Si", 0.1667, 0.5, 0.1092], ["Si", 0.3333, 0.8333, 0.1092], ["Si", 0.1667, 1.0, 0.1092], ["Si", 0.3333, 0.3333, 0.1092], ["Si", 0.5, 0.6667, 0.1092], ["Si", 0.5, 0.1667, 0.1092], ["Si", 0.6667, 0.5, 0.1092], ["Si", 0.8333, 0.8333, 0.1092], ["Si", 0.6667, 1.0, 0.1092], ["Si", 0.8333, 0.3333, 0.1092], ["Si", 0.0, 0.6667, 0.1092], ["Si", 0.0, 0.1667, 0.1092], ["C", 0.1667, 0.6667, 0.1229], ["C", 0.3333, 0.0, 0.1229], ["C", 0.1667, 0.1667, 0.1229], ["C", 0.3333, 0.5, 0.1229], ["C", 0.5, 0.8333, 0.1229], ["C", 0.5, 0.3333, 0.1229], ["C", 0.6667, 0.6667, 0.1229], ["C", 0.8333, 0.0, 0.1229], ["C", 0.6667, 0.1667, 0.1229], ["C", 0.8333, 0.5, 0.1229], ["C", 0.0, 0.8333, 0.1229], ["C", 0.0, 0.3333, 0.1229], ["Si", 0.1667, 0.6667, 0.1639], ["Si", 0.3333, 0.0, 0.1639], ["Si", 0.1667, 0.1667, 0.1639], ["Si", 0.3333, 0.5, 0.1639], ["Si", 0.5, 0.8333, 0.1639], ["Si", 0.5, 0.3333, 0.1639], ["Si", 0.6667, 0.6667, 0.1639], ["Si", 0.8333, 0.0, 0.1639], ["Si", 0.6667, 0.1667, 0.1639], ["Si", 0.8333, 0.5, 0.1639], ["Si", 0.0, 0.8333, 0.1639], ["Si", 0.0, 0.3333, 0.1639], ["C", 1.0, 0.5, 0.1774], ["C", 0.1667, 0.8333, 0.1774], ["C", 0.0, 0.0, 0.1774], ["C", 0.1667, 0.3333, 0.1774], ["C", 0.3333, 0.6667, 0.1774], ["C", 0.3333, 0.1667, 0.1774], ["C", 0.5, 0.5, 0.1774], ["C", 0.6667, 0.8333, 0.1774], ["C", 0.5, 1.0, 0.1774], ["C", 0.6667, 0.3333, 0.1774], ["C", 0.8333, 0.6667, 0.1774], ["C", 0.8333, 0.1667, 0.1774], ["Si", 1.0, 0.5, 0.2185], ["Si", 0.1667, 0.8333, 0.2185], ["Si", 0.0, 0.0, 0.2185], ["Si", 0.1667, 0.3333, 0.2185], ["Si", 0.3333, 0.6667, 0.2185], ["Si", 0.3333, 0.1667, 0.2185], ["Si", 0.5, 0.5, 0.2185], ["Si", 0.6667, 0.8333, 0.2185], ["Si", 0.5, 1.0, 0.2185], ["Si", 0.6667, 0.3333, 0.2185], ["Si", 0.8333, 0.6667, 0.2185], ["Si", 0.8333, 0.1667, 0.2185], ["C", 0.1667, 0.6667, 0.2322], ["C", 0.3333, 0.0, 0.2322], ["C", 0.1667, 0.1667, 0.2322], ["C", 0.3333, 0.5, 0.2322], ["C", 0.5, 0.8333, 0.2322], ["C", 0.5, 0.3333, 0.2322], ["C", 0.6667, 0.6667, 0.2322], ["C", 0.8333, 0.0, 0.2322], ["C", 0.6667, 0.1667, 0.2322], ["C", 0.8333, 0.5, 0.2322], ["C", 0.0, 0.8333, 0.2322], ["C", 0.0, 0.3333, 0.2322], ["H", 0.1667, 0.6667, 0.2554], ["H", 0.3333, 0.0, 0.2554], ["H", 0.1667, 0.1667, 0.2554], ["H", 0.3333, 0.5, 0.2554], ["H", 0.5, 0.8333, 0.2554], ["H", 0.5, 0.3333, 0.2554], ["H", 0.6667, 0.6667, 0.2554], ["H", 0.8333, 0.0, 0.2554], ["H", 0.6667, 0.1667, 0.2554], ["H", 0.8333, 0.5, 0.2554], ["H", 0.0, 0.8333, 0.2554], ["H", 0.0, 0.3333, 0.2554], ["Hf", 0.1875, 0.6942, 0.7242], ["O", 0.9963, 0.0071, 0.6289], ["O", 0.5994, 0.7665, 0.7565], ["Nb", 0.5213, 0.4582, 0.8779], ["O", 0.3383, 0.3115, 0.8622], ["Hf", 0.8741, 0.1411, 0.7185], ["O", 0.3967, 0.8485, 0.7312], ["O", 0.1483, 0.8166, 0.9639], ["O", 0.6147, 0.164, 0.9104], ["O", 0.8031, 0.3521, 0.7779], ["O", 0.1093, 0.0857, 0.9046], ["O", 0.1965, 0.6212, 0.764], ["O", 0.7278, 0.0267, 0.7499], ["O", 0.3233, 0.1539, 0.9645], ["Nb", 0.8682, 0.6562, 0.7178], ["O", 0.9525, 0.4056, 0.8631], ["O", 0.7605, 0.2537, 0.7167], ["O", 0.4784, 0.8281, 0.8001], ["O", 0.7921, 0.0252, 0.6805], ["O", 0.2842, 0.035, 0.6844], ["O", 0.1481, 0.6852, 0.6777], ["Nb", 0.6054, 0.929, 0.6592], ["O", 0.6679, 0.311, 0.6325], ["O", 0.3609, 0.6743, 0.9626], ["O", 0.8491, 0.0581, 0.8015], ["O", 0.8465, 0.1744, 0.9645], ["Hf", 0.6889, 0.0545, 0.934], ["Nb", 0.4386, 0.1384, 0.6606], ["Nb", 0.5199, 0.9092, 0.7616], ["O", 0.0052, 0.5151, 0.6321], ["Hf", 0.1257, 0.0131, 0.7142], ["O", 0.5216, 0.5168, 0.6321], ["Nb", 0.9644, 0.6215, 0.9345], ["O", 0.8682, 0.2227, 0.9093], ["O", 0.5468, 0.5977, 0.9064], ["Hf", 0.8073, 0.9008, 0.7699], ["O", 0.5519, 0.368, 0.7738], ["Hf", 0.1388, 0.9683, 0.9369], ["O", 0.7266, 0.1787, 0.8475], ["Hf", 0.0182, 0.4399, 0.7664], ["O", 0.4685, 0.3289, 0.9118], ["O", 0.4826, 0.9864, 0.6305], ["Hf", 0.1778, 0.5173, 0.6613], ["O", 0.1579, 0.3416, 0.9649], ["Hf", 0.5252, 0.5171, 0.6754], ["O", 0.0861, 0.8199, 0.7307], ["Nb", 0.5291, 0.6807, 0.8125], ["Nb", 0.8936, 0.2081, 0.8279], ["O", 0.3326, 0.028, 0.9192], ["O", 0.8471, 0.6499, 0.9646], ["O", 0.5261, 0.3253, 0.6779], ["O", 0.9448, 0.9954, 0.7367], ["Hf", 0.034, 0.3677, 0.9367], ["Nb", 0.4829, 0.1959, 0.9349], ["O", 0.135, 0.3261, 0.6302], ["Nb", 0.5199, 0.6907, 0.9402], ["O", 0.0075, 0.1688, 0.8531], ["O", 0.9742, 0.4769, 0.9667], ["Hf", 0.2332, 0.3527, 0.7156], ["Nb", 0.1576, 0.2365, 0.881], ["O", 0.5861, 0.0995, 0.6766], ["O", 0.8099, 0.7095, 0.754], ["O", 0.5289, 0.0905, 0.7636], ["O", 0.6324, 0.3127, 0.9645], ["O", 0.0453, 0.3014, 0.7412], ["O", 0.3048, 0.421, 0.674], ["O", 0.1485, 0.8295, 0.6286], ["O", 0.705, 0.6567, 0.6987], ["O", 0.0109, 0.9972, 0.9647], ["O", 0.6609, 0.8495, 0.6287], ["O", 0.0108, 0.7882, 0.9142], ["O", 0.1777, 0.3796, 0.9046], ["O", 0.5037, 0.7673, 0.6785], ["O", 0.9692, 0.3246, 0.6759], ["O", 0.1012, 0.5711, 0.922], ["O", 0.8478, 0.6713, 0.6291], ["O", 0.3392, 0.1621, 0.629], ["O", 0.8202, 0.4651, 0.9125], ["Nb", 0.6512, 0.2948, 0.754], ["O", 0.0714, 0.1585, 0.6927], ["O", 0.4456, 0.487, 0.7213], ["Nb", 0.0023, 0.7066, 0.655], ["O", 0.2058, 0.5297, 0.7073], ["O", 0.8193, 0.1557, 0.6299], ["O", 0.0233, 0.3686, 0.8062], ["Hf", 0.7795, 0.3221, 0.6716], ["Nb", 0.7865, 0.3251, 0.8816], ["O", 0.6614, 0.4164, 0.8664], ["O", 0.4437, 0.5309, 0.7873], ["O", 0.5852, 0.86, 0.9163], ["Hf", 0.9819, 0.1504, 0.6528], ["O", 0.6711, 0.8394, 0.9649], ["O", 0.9758, 0.8144, 0.684], ["O", 0.2575, 0.1912, 0.7332], ["O", 0.5091, 0.5939, 0.8484], ["O", 0.5282, 0.0228, 0.9628], ["Hf", 0.5845, 0.554, 0.7533], ["O", 0.6929, 0.4609, 0.7294], ["O", 0.854, 0.5304, 0.6798], ["O", 0.9654, 0.5492, 0.7332], ["O", 0.7226, 0.7592, 0.8059], ["O", 0.5165, 0.5387, 0.9645], ["O", 0.3128, 0.6451, 0.6306]]}, "definitions": "The barrier for holes is the channel's valence edge less the insulator's, and that for electrons is the insulator's conduction edge less the channel's. By our own rule, the glass's valence edge passes over one filled level for every 20 anions, which in oxides usually puts it 0.2 to 0.7 eV under the highest, and with nitrogen can put it further. Its conduction edge passes over up to as many empty levels that are spread over fewer than ten atoms.", "run_times": ["r²SCAN and HSE06 on the channel's crystal (8 atoms): 8 s on 16 vCPUs (Intel Xeon).", "melt, quench and vibrations of the glass with PET-MAD, 6 runs (104 atoms): 812 to 905 s each on 4 vCPUs (Intel Xeon).", "r²SCAN relaxation of the glass in the DFT code, 6 runs (104 atoms): 256 to 833 s each on 16 vCPUs (AMD EPYC, Intel Xeon).", "levels of the glass in the DFT code, once with HSE06 and twice with dielectric-dependent PBE0, 6 runs (104 atoms): 394 to 778 s each on 16 vCPUs (AMD EPYC, Intel Xeon).", "melt and quench of the insulator on the channel with PET-MAD, 10 runs (271 atoms): 576 to 1,947 s each on 16 vCPUs (AMD EPYC, Intel Xeon).", "r²SCAN relaxation of the stack in the DFT code, 10 runs (367 atoms): 253 to 1,104 s each on 16 vCPUs (AMD EPYC, Intel Xeon)."]}